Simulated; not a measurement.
{"formula": "LaAlO3", "space_group": "Imma", "property": "band gap", "method": {"name": "HSE06, without phonons or spin–orbit coupling, but for the values that name the coupling", "program": "dft"}, "notes": ["Coordinates of k are in the reciprocal axes of the conventional cell."], "structure": {"cell": {"a": 5.36, "b": 7.572, "c": 5.374}, "sites": [["La", "4e", 0, 0.25, 0.4993], ["Al", "4a", 0, 0, 0], ["O", "4e", 0, 0.25, 0.9641], ["O", "8g", 0.25, 0.0183, 0.25]], "relaxed_in": "r²SCAN", "starting_structure": "a calculated one from the Open Quantum Materials Database"}, "values": {"band_gap_eV": 5.13, "gap_type": "indirect", "valence_top_at": "zone-boundary point k = (0.5, 0, 0.5)", "conduction_bottom_at": "Γ", "least_direct_gap_eV": 5.2, "least_direct_gap_at": "Γ", "band_gap_with_spin_orbit_eV": 5.13}, "measured": ["The measured band gap is 5.6 eV, an indirect gap, at room temperature, from Tauc plots, on a single crystal, for the crystal whose published structure has space group R-3c (Nepomniashchaia et al., Optical Materials Express, 2022).", "A measured gap includes the effects of vibrations and of spin–orbit coupling, which usually narrow it, and an optical one is lower again by the exciton's binding. Where the gap is indirect, a value that isn't said to be direct or indirect may be the lowest direct gap.", "Measured on LaAlO3 (perovskite): band gap 5.6 eV (d-state bandgap).", "Measured on LaAlO3 (R-3c): band gap 5.6 eV (single crystal, optical measurement).", "Measured on LaAlO3 (phase not stated): band gap 5.8 eV."], "ground_state": {"method": "r²SCAN", "program": "dft", "energy_above_hull_meV_per_atom": 0, "band_gap_eV": 4.23, "magnetic_order": "none"}, "notes_on_the_results": {"notes": ["Spin–orbit coupling doesn't change the gap in r²SCAN on this structure, and so is taken not to change HSE06's.", "The remaining notes are on the crystal's structure and ground state.", "The crystal's relaxation began in space group Pnma with 20 atoms in the primitive cell, and ended within 0.03 Å of the higher symmetry of space group Imma."], "on_the_method": {"known_error": "In our tests on crystals other than halides to which it gave 4 to 6 eV, HSE06 missed 14 measured band gaps by 0.4 eV on average, nearly always too narrow, and 28 edges of absorption by as much, either way."}}, "run_times": {"this_property": ["HSE06 single point with band energies, 2 runs (10 atoms, 48 k-points): 9 s (bands at 1 k-point) and 10 s (bands at 4 k-points) on 16 vCPUs (AMD EPYC).", "r²SCAN+SOC single point with band energies (10 atoms, 72 k-points, with a search for the band edges over many further k-points): 8 s on 16 vCPUs (AMD EPYC).", "Together these used 7.2 vCPU-minutes.", "Of these, the runs added for a study of the band edges with spin–orbit coupling (methods run: r²SCAN+SOC) used 2.1 vCPU-minutes.", "A calculation may also rest on runs that weren't added for it."]}}